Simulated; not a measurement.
{"material": "amorphous SiO₂/largely crystalline HfO₂ with an oxide layer of 75% Sr and 25% Ca", "family": "dipole layers between amorphous silica and largely crystalline hafnia", "design": {"dopant": "Sr", "codopant": "Ca", "share": 25}, "added_cations_1e14_per_cm2": {"Ca": 1.81, "Sr": 5.44}, "method": "Learned potentials made this structure. NEP89 quenched the two films, and PET-MAD relaxed them, and then, with every mass set to 25 u, melted the middle of the stack at 5000 K, held it at 3200 K for 4.5 ps, cooled it to 1400 K in 9 ps and then to 100 K, and relaxed it. r²SCAN at 500 eV (PAW, Γ point, dipole correction) then relaxed it for up to 12 steps, towards 0.12 eV/Å. Atoms tagged 0 stayed where the potentials put them, and those tagged 2 moved as one body. The undoped stacks' and crystalline oxides' values were calculated beforehand in the DFT code, with the same PAW files. A threshold shift is the vacuum step of a blank, which is the same stack with a layer of HfO₂, less this stack's.", "check_against_measurements": "This method missed its check: for six elements, differences between mean shifts were 0.32 V off, where 0.25 was allowed and predicting no change gives 0.44. That supports a large change's direction, and not its size. The other quantities are unchecked. No measured shift was compared for Ca. Measured with Sr alone, in other stacks: the most negative of five caps of unknown dose (Kirsch et al., Applied Physics Letters, 2008), whose shifts were 0.25 to 0.6 V in size (Sivasubramani et al., VLSI Symposium 2007).", "limits": "There is no silicon channel, gate metal or fixed charge, and the layer was put at the interface by hand. The potentials have no explicit long-range electrostatics. PET-MAD's energies favour large dipoles more than r²SCAN's do, so it probably exaggerates differences between layers. The slab's free faces can set its gap. The melt's height is fixed by an assumed volume for each oxide, which the added thickness mostly repeats.", "note": "This is one small glass. Its step scatters from glass to glass by 0.6 to 1.2 V, depending on the layer, so only the mean of many is a prediction. A state's shares are as the DFT code divides it among the atoms, and another division would give other shares.", "zero_of_the_shifts": "The blank only adds HfO₂ to HfO₂, which should shift nothing, yet its vacuum step lies 0.26 ± 0.05 V from that of the stack with no layer, for an unknown cause. So the zero of these shifts is unsure by about that much, and those from the blank were mostly more negative than the measured ones.", "threshold_shift_of_all_cells_V": {"mean": -1.085, "standard_error": 0.088, "cells": 127, "mean_from_the_stack_with_no_layer": -0.816}, "r2SCAN": {"vacuum_step_hafnia_less_silica_eV": -0.658, "slab_gap_eV": 3.849, "highest_filled_state_shares": {"Si": 0.0, "O": 0.96, "Hf": 0.04, "Ca": 0.0, "Sr": 0.0}, "lowest_empty_state_shares": {"Si": 0.28, "O": 0.61, "Hf": 0.02, "Ca": 0.06, "Sr": 0.04}, "threshold_shift_V": -1.183, "largest_force_left_eV_per_angstrom": 0.102, "dopants": {"Ca": {"effective_coordination_number": 4.17, "oxygen_bond_angstrom": 2.312, "share_of_its_oxygens_on_Si": 0.56, "share_of_its_oxygens_on_Hf": 0.44}, "Sr": {"effective_coordination_number": 5.32, "oxygen_bond_angstrom": 2.507, "share_of_its_oxygens_on_Si": 0.42, "share_of_its_oxygens_on_Hf": 0.71}}, "Si_O_Si_bridges": 42, "oxygens_on_one_Si": 11, "O_O_bonds": 0}, "structure_from_the_learned_potentials": {"cell_angstrom": [10.5, 10.5, 29.0], "elements": "Si O O O O Si Si O O O Si O Si O O Si Si O Si Si O O O O O O O Si O O Si O O O O O O O Si O Si Si O O Si O Si O O O O Si O O O O Si O O O Si O O Si O O Si O O Si Si Si O O O O Hf O O Hf Hf O O O O O Hf O O O O O Hf O O O Hf O O O O O O Hf O O Hf Hf Hf O O O O O Hf O O Hf Hf Hf O O Hf O O Hf O O O O Hf Hf O O Hf O Hf O Hf Hf O Hf Hf O Ca O O Ca Sr O Sr O Sr O Sr Sr O O Sr O", "tags": "1111101001001000110101010100110100111100100110101001001000011110010110111121112112111211121211222122111121221212211111122222212121221122221222221111111111111111", "positions_angstrom": [[9.93, 3.228, 11.598], [3.616, 5.692, 12.661], [2.093, 0.682, 12.146], [6.111, 8.386, 12.249], [8.646, 3.417, 10.644], [1.683, 9.349, 5.83], [9.801, 6.029, 9.349], [3.358, 4.165, 8.426], [4.925, 0.256, 5.588], [9.971, 0.182, 11.768], [9.61, 0.079, 6.014], [5.833, 0.377, 8.054], [8.959, 6.933, 14.638], [0.012, 7.313, 8.706], [5.95, 8.423, 5.258], [5.747, 9.278, 8.324], [7.441, 2.847, 9.62], [8.884, 5.437, 15.153], [7.364, 8.308, 6.102], [4.957, 1.649, 10.762], [2.105, 6.207, 7.673], [7.837, 0.509, 13.436], [8.967, 1.576, 5.836], [0.619, 2.375, 10.893], [4.511, 8.769, 7.379], [5.461, 8.819, 9.817], [7.072, 8.589, 7.686], [4.584, 9.181, 5.785], [9.534, 2.475, 12.973], [9.583, 7.915, 15.751], [1.116, 0.447, 8.135], [4.716, 2.768, 11.91], [8.209, 4.13, 6.526], [3.106, 8.949, 5.107], [5.741, 9.649, 14.559], [5.78, 4.661, 13.782], [6.549, 1.657, 10.351], [4.841, 0.191, 11.544], [8.014, 2.541, 6.758], [8.266, 6.064, 8.427], [4.542, 5.616, 14.091], [0.682, 6.831, 7.302], [0.907, 7.991, 6.223], [10.189, 0.435, 14.47], [4.991, 9.101, 11.325], [1.533, 2.036, 8.12], [9.355, 0.841, 13.139], [8.243, 2.182, 8.33], [1.395, 6.866, 11.766], [2.145, 10.183, 7.142], [6.48, 2.259, 6.351], [0.9, 0.705, 11.134], [10.131, 0.107, 7.572], [10.202, 5.732, 6.646], [0.139, 4.582, 12.248], [7.892, 6.78, 5.933], [8.597, 5.654, 6.877], [3.987, 2.076, 7.16], [8.492, 9.428, 5.695], [0.803, 5.128, 9.524], [10.442, 6.196, 12.049], [3.471, 6.169, 10.196], [6.418, 4.047, 9.481], [5.31, 1.259, 6.792], [0.48, 10.253, 5.136], [3.755, 1.866, 9.677], [3.064, 2.584, 8.358], [1.152, 10.499, 9.687], [3.611, 8.294, 11.681], [2.675, 5.5, 8.993], [2.978, 6.828, 11.65], [6.072, 8.262, 13.876], [0.572, 2.558, 19.461], [4.666, 7.674, 19.726], [1.97, 9.319, 22.079], [8.399, 1.068, 18.961], [6.597, 1.378, 17.826], [4.864, 4.996, 17.879], [8.968, 9.319, 22.078], [1.094, 0.824, 15.877], [2.893, 8.061, 20.199], [3.72, 8.993, 23.892], [3.352, 10.038, 20.169], [2.206, 7.718, 18.414], [0.413, 10.302, 20.22], [1.965, 1.346, 21.878], [0.651, 8.244, 16.989], [2.045, 4.751, 17.85], [1.551, 6.665, 16.12], [5.469, 4.067, 22.078], [7.153, 5.167, 20.206], [8.97, 4.071, 22.081], [6.187, 8.111, 18.529], [2.531, 1.791, 14.982], [3.718, 1.3, 23.832], [0.218, 6.552, 23.842], [3.72, 10.432, 22.361], [9.858, 6.99, 13.295], [7.219, 6.551, 23.837], [1.97, 4.07, 22.076], [7.461, 6.698, 18.038], [5.845, 2.647, 19.076], [3.203, 2.714, 19.591], [5.336, 4.399, 19.697], [0.221, 3.741, 23.891], [7.543, 8.904, 19.836], [5.468, 7.846, 23.468], [0.218, 10.434, 22.362], [8.894, 6.12, 19.455], [7.217, 3.741, 23.893], [9.924, 7.774, 18.76], [0.218, 8.994, 23.891], [8.966, 1.347, 21.881], [3.54, 5.247, 20.293], [3.313, 6.299, 17.104], [9.239, 4.599, 18.123], [4.937, 7.174, 14.267], [9.496, 2.604, 18.131], [9.273, 9.727, 19.242], [8.968, 7.847, 23.468], [8.97, 6.598, 21.884], [3.72, 6.55, 23.84], [5.468, 2.595, 23.467], [5.466, 1.346, 21.881], [0.218, 1.3, 23.834], [1.815, 4.205, 19.708], [7.217, 8.992, 23.892], [7.895, 2.466, 16.808], [5.466, 6.594, 21.884], [2.297, 0.848, 17.669], [8.969, 2.595, 23.467], [1.968, 7.848, 23.472], [6.442, 9.864, 17.535], [10.068, 10.099, 17.377], [0.219, 5.186, 22.369], [5.47, 9.317, 22.076], [3.72, 5.184, 22.366], [7.219, 1.3, 23.838], [2.062, 1.059, 19.603], [7.219, 5.183, 22.366], [1.967, 6.598, 21.887], [1.969, 2.596, 23.464], [7.22, 10.434, 22.364], [3.718, 3.742, 23.892], [0.282, 4.821, 16.229], [5.35, 1.601, 16.294], [7.512, 7.666, 14.352], [5.707, 4.773, 11.381], [5.795, 1.554, 13.861], [0.191, 5.321, 20.263], [4.108, 9.893, 16.308], [0.221, 2.561, 16.606], [3.512, 2.932, 16.947], [1.773, 9.424, 15.89], [2.389, 2.846, 12.841], [8.178, 9.92, 15.605], [9.34, 6.337, 10.865], [4.734, 7.674, 17.033], [7.006, 4.814, 16.445], [3.678, 5.128, 15.359]]}, "structure_after_r2SCAN": {"cell_angstrom": [10.5, 10.5, 29.0], "elements": "Si O O O O Si Si O O O Si O Si O O Si Si O Si Si O O O O O O O Si O O Si O O O O O O O Si O Si Si O O Si O Si O O O O Si O O O O Si O O O Si O O Si O O Si O O Si Si Si O O O O Hf O O Hf Hf O O O O O Hf O O O O O Hf O O O Hf O O O O O O Hf O O Hf Hf Hf O O O O O Hf O O Hf Hf Hf O O Hf O O Hf O O O O Hf Hf O O Hf O Hf O Hf Hf O Hf Hf O Ca O O Ca Sr O Sr O Sr O Sr Sr O O Sr O", "tags": "1111101001001000110101010100110100111100100110101001001000011110010110111121112112111211121211222122111121221212211111122222212121221122221222221111111111111111", "positions_angstrom": [[10.0, 3.133, 11.661], [3.598, 5.712, 12.773], [2.221, 0.612, 12.137], [6.114, 8.35, 12.274], [8.69, 3.238, 10.739], [1.683, 9.349, 5.83], [9.821, 6.026, 9.361], [3.358, 4.165, 8.426], [4.925, 0.256, 5.588], [10.106, 0.111, 11.891], [9.61, 0.079, 6.014], [5.833, 0.377, 8.054], [8.969, 6.887, 14.728], [0.012, 7.313, 8.706], [5.95, 8.423, 5.258], [5.747, 9.278, 8.324], [7.471, 2.806, 9.673], [8.838, 5.415, 15.302], [7.364, 8.308, 6.102], [4.944, 1.616, 10.792], [2.105, 6.207, 7.673], [7.948, 0.48, 13.52], [8.967, 1.576, 5.836], [0.7, 2.31, 10.947], [4.511, 8.769, 7.379], [5.483, 8.789, 9.815], [7.072, 8.589, 7.686], [4.584, 9.181, 5.785], [9.708, 2.403, 13.077], [9.615, 7.879, 15.826], [1.116, 0.447, 8.135], [4.725, 2.713, 11.968], [8.209, 4.13, 6.526], [3.106, 8.949, 5.107], [5.807, 9.665, 14.584], [5.739, 4.65, 13.852], [6.527, 1.629, 10.347], [4.861, 0.146, 11.538], [8.014, 2.541, 6.758], [8.266, 6.064, 8.427], [4.538, 5.643, 14.206], [0.682, 6.831, 7.302], [0.907, 7.991, 6.223], [10.258, 0.374, 14.628], [5.007, 9.062, 11.327], [1.533, 2.036, 8.12], [9.484, 0.772, 13.26], [8.243, 2.182, 8.33], [1.383, 6.846, 11.816], [2.145, 10.183, 7.142], [6.48, 2.259, 6.351], [0.989, 0.646, 11.172], [10.131, 0.107, 7.572], [10.202, 5.732, 6.646], [0.172, 4.527, 12.25], [7.892, 6.78, 5.933], [8.597, 5.654, 6.877], [3.987, 2.076, 7.16], [8.492, 9.428, 5.695], [0.824, 5.135, 9.516], [10.446, 6.135, 12.088], [3.445, 6.084, 10.265], [6.512, 4.061, 9.593], [5.31, 1.259, 6.792], [0.48, 10.253, 5.136], [3.76, 1.878, 9.69], [3.064, 2.584, 8.358], [1.166, 10.482, 9.687], [3.623, 8.253, 11.665], [2.675, 5.5, 8.993], [2.968, 6.795, 11.705], [6.11, 8.263, 13.906], [0.522, 2.64, 19.673], [4.601, 7.791, 19.887], [1.858, 9.388, 22.289], [8.348, 1.098, 19.086], [6.578, 1.406, 17.907], [4.793, 5.011, 18.122], [8.856, 9.388, 22.288], [1.053, 0.826, 16.14], [2.834, 8.101, 20.413], [3.608, 9.062, 24.102], [3.244, 10.099, 20.401], [2.146, 7.702, 18.64], [0.319, 10.385, 20.407], [1.854, 1.415, 22.088], [0.614, 8.218, 17.19], [2.002, 4.735, 18.029], [1.519, 6.644, 16.326], [5.357, 4.136, 22.288], [7.03, 5.154, 20.385], [8.858, 4.14, 22.291], [6.133, 8.175, 18.688], [2.457, 1.8, 15.2], [3.607, 1.369, 24.042], [0.106, 6.621, 24.053], [3.609, 10.501, 22.571], [9.851, 6.864, 13.369], [7.107, 6.62, 24.047], [1.858, 4.14, 22.286], [7.402, 6.758, 18.232], [5.726, 2.607, 19.151], [3.173, 2.81, 19.877], [5.203, 4.312, 19.93], [0.11, 3.81, 24.101], [7.464, 8.972, 20.006], [5.357, 7.916, 23.678], [0.106, 10.503, 22.572], [8.796, 6.162, 19.682], [7.106, 3.81, 24.103], [9.856, 7.794, 18.968], [0.106, 9.064, 24.101], [8.855, 1.416, 22.091], [3.455, 5.342, 20.492], [3.287, 6.309, 17.313], [9.174, 4.673, 18.323], [4.97, 7.196, 14.352], [9.429, 2.676, 18.365], [9.215, 9.752, 19.413], [8.856, 7.916, 23.679], [8.858, 6.667, 22.094], [3.608, 6.62, 24.05], [5.356, 2.664, 23.677], [5.355, 1.415, 22.092], [0.107, 1.37, 24.044], [1.742, 4.297, 19.91], [7.105, 9.061, 24.102], [7.86, 2.584, 16.989], [5.355, 6.663, 22.094], [2.269, 0.927, 17.906], [8.857, 2.665, 23.677], [1.856, 7.917, 23.682], [6.425, 9.882, 17.623], [10.0, 10.063, 17.532], [0.108, 5.255, 22.579], [5.358, 9.386, 22.286], [3.608, 5.254, 22.577], [7.108, 1.369, 24.049], [2.004, 1.143, 19.84], [7.108, 5.252, 22.576], [1.856, 6.667, 22.097], [1.857, 2.665, 23.674], [7.108, 10.503, 22.575], [3.607, 3.811, 24.102], [0.236, 4.807, 16.406], [5.364, 1.622, 16.339], [7.545, 7.656, 14.392], [5.664, 4.739, 11.468], [5.96, 1.63, 13.944], [0.099, 5.379, 20.472], [4.129, 9.894, 16.303], [0.135, 2.549, 16.846], [3.52, 2.926, 17.153], [1.766, 9.433, 16.18], [2.411, 2.728, 13.007], [8.191, 9.859, 15.714], [9.361, 6.291, 10.885], [4.68, 7.701, 17.184], [6.958, 4.893, 16.681], [3.715, 5.2, 15.519]]}, "run_times": ["melt and quench of 2 cells with the learned potential PET-MAD, 64 runs (160 atoms): 2,532 to 5,174 s each on 4 vCPUs (AMD EPYC, Intel Xeon).", "r²SCAN relaxation, 127 runs (160 atoms): 103 to 1,049 s each on 16 vCPUs (AMD EPYC, Intel Xeon).", "HSE06 single point, 4 runs (160 atoms): 415 to 643 s each on 16 vCPUs (AMD EPYC)."]}